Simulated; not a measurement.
{"formula": "NaSrCrF6", "space_group": "P2_1/c", "property": "electric field gradients and quadrupole couplings", "method": {"name": "r²SCAN+U (U = 1 eV on Cr)", "program": "dft", "known_error": "In our tests on 74 crystals, none a known magnet or with a U, 83 quadrupole couplings lay typically 10% from the measured ones, but small ones can be far off, and in four salts with nearly degenerate d orbitals Fe's Mössbauer splittings were mostly 1.6 to 3 times too large."}, "notes": ["The gradients are for atoms at rest. Vzz is the tensor's principal value of largest size. A coupling is the size of eQVzz/h, for the isotope's tabulated quadrupole moment Q (Stone, IAEA, INDC(NDS)-0833, 2021). A site's number counts its element's sites in the structure's order.", "The gradients are those of the magnetic state, whose order, uneven filling of the orbitals or slight distortion can give a site a gradient or an asymmetry that the structure's symmetry forbids. Where it makes a site's atoms differ, the largest is given. An NQR line leaves out the hyperfine field of that order, which would split it.", "The remaining notes are on the crystal's structure and ground state.", "In our tests on five chlorides and bromides, the gap in r²SCAN with a U was up to 1.5 eV too narrow. We have tested no fluoride, whose gap may be several eV too narrow.", "r²SCAN+U can choose the wrong magnetic order, or give one to a crystal that really has none."], "caution": "The crystal's structure or ground state is in some doubt; see the notes after the results.", "structure": {"cell": {"a": 5.566, "b": 9.248, "c": 9.6, "beta": 93.34}, "sites": [["Na", "4e", 0.2232, 0.0458, 0.3956], ["Sr", "4e", 0.2648, 0.6728, 0.5106], ["Cr", "4e", 0.2679, 0.0801, 0.7353], ["F", "4e", 0.0326, 0.0225, 0.8621], ["F", "4e", 0.0232, 0.1802, 0.6283], ["F", "4e", 0.1832, 0.5879, 0.124], ["F", "4e", 0.3554, 0.2384, 0.8516], ["F", "4e", 0.4976, 0.6297, 0.8939], ["F", "4e", 0.4946, 0.0257, 0.1517]], "relaxed_in": "r²SCAN+U (U = 1 eV on Cr)", "starting_structure": "a measured one from the Crystallography Open Database"}, "values": {"sites": {"Na": {"Vzz_1e21_V_per_m2": 1.41, "asymmetry": 0.51, "Vzz_axis": "at 88° to its shortest bond (to F)", "isotope": "23Na", "quadrupole_coupling_size_MHz": 3.54, "highest_NQR_line_MHz": 1.85}, "Sr": {"Vzz_1e21_V_per_m2": 5.03, "asymmetry": 0.32, "isotope": "87Sr", "quadrupole_coupling_size_MHz": 37.1, "highest_NQR_line_MHz": 6.13}, "Cr": {"Vzz_1e21_V_per_m2": -0.61, "asymmetry": 0.76, "isotope": "53Cr", "quadrupole_coupling_size_MHz": 2.22, "highest_NQR_line_MHz": 1.21}, "F1": {"Vzz_1e21_V_per_m2": 6.7, "asymmetry": 0.37}, "F2": {"Vzz_1e21_V_per_m2": 8.26, "asymmetry": 0.04}, "F3": {"Vzz_1e21_V_per_m2": 7.61, "asymmetry": 0.02}, "F4": {"Vzz_1e21_V_per_m2": 7.55, "asymmetry": 0.35}, "F5": {"Vzz_1e21_V_per_m2": 7.81, "asymmetry": 0.03}, "F6": {"Vzz_1e21_V_per_m2": 6.63, "asymmetry": 0.32}}}, "ground_state": {"method": "r²SCAN+U", "program": "dft", "energy_above_hull_meV_per_atom": 0, "magnetic_order": "ferromagnetic", "kind_of_order_is_decided_in_this_method": false}, "notes_on_the_results": {"notes": ["The remaining notes are on the crystal's structure and ground state.", "The magnetic order is undecided, since the lowest states are too close to rank with confidence.", "The gap depends on the order: in r²SCAN+U and on the same k-points, another state, with opposed spins and no net moment, has a gap that is 0.08 eV wider."]}, "run_times": {"this_property": ["r²SCAN+U single point with electric field gradients (36 atoms, 90 k-points, spin-polarised): 61 s on 16 vCPUs (AMD EPYC)."]}}